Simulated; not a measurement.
{"formula": "Ba3CaSi2", "space_group": "Ibam", "property": "point defect", "of": {"defect": "N on Si's site"}, "method": {"name": "HSE06 supercell at one k-point, with the atoms held where r²SCAN left them after a search in PBEsol, and corrected for its size", "program": "VASP 6.6.1, with our DFT code for the band gap and the permittivities, and pydefect 0.10.1 for the correction"}, "notes": ["Charges from +1 to −3 were calculated, in a supercell of 48 atoms whose images lie 10.6 Å apart. There, at one mean-value k-point, away from Γ, VASP relaxed 20 defect structures with PBEsol, and then, with r²SCAN, the best at each charge that the defect held. A relaxation stops, often at its first step in the second functional, once it is predicted to gain under 4 meV more in the first or 8 meV in the second, and that gain is counted. One that runs out of steps may have up to 50 meV left. The size correction (after Kumagai and Oba) uses a static permittivity of 21 to 63 by axis, from our DFT code's perturbation theory with r²SCAN. That functional gives this crystal a direct gap of only 0.15 eV, so the permittivity is a rough one, from a coarse k-mesh that avoids the points of high symmetry."], "caution": "The crystal's structure or ground state is in some doubt; see the notes after the results.", "structure": {"cell": {"a": 7.693, "b": 16.066, "c": 7.276}, "sites": [["Ba", "4a", 0, 0, 0.25], ["Ba", "8j", 0.204, 0.313, 0], ["Ca", "4b", 0.5, 0, 0.25], ["Si", "8j", 0.2225, 0.6131, 0]], "relaxed_in": "r²SCAN", "starting_structure": "a calculated one from the Alexandria database"}, "values": {"host_band_gap_eV": 0.34, "stable_charges": [0], "further_charges_may_be_stable": true, "transition_levels": []}, "ground_state": {"method": "r²SCAN", "program": "our DFT code", "energy_above_hull_meV_per_atom": 44, "magnetic_order": "none"}, "notes_on_the_results": {"notes": ["VASP then ran HSE06 on two of the defect's structures and on the perfect cell, with the atoms held. Those are the states that were stable in r²SCAN or might become so, and the hybrid hasn't tested any other charge. The valence-band top is the perfect cell's highest level, moved by r²SCAN's step from its k-point to the true top, and the gap of 0.3 eV is HSE06's by our DFT code.", "The defect is neutral at every Fermi level, with no level found in the gap. No positive state was found to be stable in the gap (though the crossing (+1/0) lies only 0.11 eV inside the valence band). No negative state was found to be stable in the gap.", "Counting from the valence-band top, the study from r²SCAN's energies, in the same gap, has no level in the gap.", "At a charge of 0, with one unpaired electron and 55% of the atoms' spin on one N and two Ba, it has 2 Ca at 2.32 Å and 3 Ba at 2.64 Å, where Si had 2 Ca at 3.09 Å and 6 Ba at 3.26 to 3.83 Å (of which 4 Ba are now 4.92 to 5.42 Å away), and lies 2.1 Å off the site.", "In our runs such a defect very seldom keeps an odd electron at every Fermi level, so another stable charge and its level may well have been missed. At a charge of 0 it has moved so far that it is really an interstitial beside a vacancy. Only the nearest neighbours are listed, so longer bonds may be left out.", "The remaining notes are on the crystal's structure and ground state.", "In r²SCAN, a gap as narrow as this crystal's is often half the real one, or less."], "on_the_method": {"known_error": "Twenty donors' levels were 0.13 eV from measured ones on average, but the eight deeper than 0.1 eV were 0.3 off and the worst 1.2."}}, "run_times": {"this_property": ["Our DFT code, r²SCAN single point, 2 runs (12 atoms): 5 s (24 k-points) and 9 s (96 k-points) on 4 vCPUs (AMD EPYC).", "Our DFT code, HSE06 single point with band energies, 3 runs (12 atoms, 32 k-points): from 2.4 min to 3.3 min (both of those: bands at 4 k-points) on 16 vCPUs, summing to 8.3 min.", "Our DFT code, r²SCAN single point with band energies (12 atoms, 48 k-points, bands at 4 k-points): 17 s on 4 vCPUs (Intel Xeon).", "Our DFT code, r²SCAN DFPT permittivity and Born charges with their ground state (12 atoms, 16 k-points): 2.3 min on 16 vCPUs (AMD EPYC).", "Our DFT code, r²SCAN DFPT Γ-point phonons with their ground state (12 atoms, 16 k-points): 9.3 min on 16 vCPUs (Intel Xeon).", "pydefect, finite-size charge corrections, 23 runs: 2 to 3 s each on 4 vCPUs (AMD EPYC), summing to 56 s.", "Its runs, timed or not, include those on the perfect crystal, and the semilocal search for the defect's structures."]}}